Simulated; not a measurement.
{"formula": "BaNi3Sb2", "space_group": "C2/m", "property": "plasma frequency and Fermi velocity", "method": {"name": "r²SCAN", "program": "The DFT code and BoltzTraP2 26.3.1", "known_error": "In our tests on 28 metals, its plasma frequencies missed the measured ones by 13% in the median and were mostly too high, most of all in the magnets Fe and FeSn, at 1.7 and 2.6 times the measured."}, "notes": ["BoltzTraP2 interpolated the bands from 685 irreducible k-points. The sums over the Fermi surface are at 300 K, without spin–orbit coupling. The plasma frequency is Drude's, unscreened. All electrons are taken to have one mean free path λ, which isn't calculated. Correlations that make electrons heavier are left out."], "values": {"plasma_frequency_eV": 2.88, "rms_fermi_velocity_1e5_m_per_s": 3.37, "resistivity_times_mean_free_path_1e-16_ohm_m2": 21.1, "lowest_plasma_frequency_eV": 1.25, "highest_plasma_frequency_eV": 4.46, "resistivity_times_mean_free_path_along_best_axis_1e-16_ohm_m2": 9.02, "resistivity_times_mean_free_path_along_worst_axis_1e-16_ohm_m2": 97.5}, "structure": {"cell": {"a": 16.492, "b": 4.251, "c": 7.881, "beta": 113.98}, "sites": [["Ba", "4i", 0.1488, 0, 0.0724], ["Ni", "4i", 0.0259, 0, 0.3857], ["Ni", "4i", 0.3053, 0, 0.5351], ["Ni", "4i", 0.4177, 0, 0.3893], ["Sb", "4i", 0.1798, 0, 0.6423], ["Sb", "4i", 0.4709, 0, 0.7629]], "relaxed_in": "r²SCAN", "starting_structure": "a calculated one from the Alexandria database"}, "ground_state": {"method": "r²SCAN", "program": "dft", "energy_above_hull_meV_per_atom": 63, "magnetic_order": "none"}, "notes_on_the_results": {"notes": ["The plasma frequency is 4.46 eV along b, 1.83 at 9° from the normal to the bc plane and 1.25 at 9° from c, with a root mean square of 2.88. On their own k-mesh, these sums have 0.58 states per eV and atom at the Fermi level.", "The resistivity times λ is 9.02 × 10⁻¹⁶ Ω m² along b, 47.1 at 10° from the normal to the bc plane and 97.5 at 10° from c, with a harmonic mean of 21.1."]}, "run_times": {"this_property": ["r²SCAN single point with band energies, 5 runs (12 atoms, 200 k-points): from 13 s (bands at 112 k-points) to 76 s (bands at 685 k-points) on 16 vCPUs (AMD EPYC), summing to 2.5 min.", "BoltzTraP2, band interpolation and Boltzmann transport, 3 runs (12 atoms, 9 bands): from 3 s (112 irreducible k-points) to 4 s (685 irreducible k-points) on 4 vCPUs (Intel Xeon), summing to 10 s.", "Together these used 41 vCPU-minutes."]}}